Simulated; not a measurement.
{"material": "Pd₅In₃ on InGaAs₂(001)", "family": "metallic compounds on III–V and II–VI semiconductors", "design": {"semiconductor": "InGaAs2", "face": "(001)", "contact": "Pd5In3"}, "name": "Pd₅In₃ on InGaAs₂(001)", "semiconductor": "InGaAs2", "semiconductor_face": "(001)", "contact": "Pd5In3", "contact_structure": "relaxed from COD 1539292", "contact_space_group": "Pbam", "spin": "none, so any magnetic order is left out", "terminating_element": null, "segregated_element": null, "method": "Periodic cells of alternating semiconductor and contact, each with two interfaces and its own orientation of the contact, which takes the strain. The learned potential PET-MAD chose each cell's endings and arrangement. Our DFT code then relaxed all but the semiconductor's middle in r²SCAN (PAW, 480 eV). A barrier joins r²SCAN's Fermi level to the bulk's HSE06 band edges through the electrostatic potential in that middle, with spin–orbit coupling in the valence edge. It and the interface energy are means of the cell's two interfaces. The interface energy is against the bulk semiconductor and the strained contact, whose strain energy is the learned potential's, at the chemical potentials given, which are in the middle of any range that is left free, and against the pure element for any added atoms. That with no reservoir has each cell at the potentials that favour it least, of those that the two crystals allow with the difference between the two mixed elements held as given. A relaxation has settled once its forces are under 0.12 eV/Å and the next step promises under 0.03 eV, or once they are under 0.35 eV/Å and two steps have gained under 0.03 eV.", "check_against_measurements": {"summary": "This method failed its comparison with measurements on such contacts. Against 47 published barriers of cleanly laid contacts on III–V crystals, nearly all pure metals and two on an antimony-covered face, it was 0.30 eV off (root mean square), and 0.19 eV too low on average. The difference between two contacts on one crystal was 0.22 eV off, which is worse than the 0.17 eV of predicting none, though the difference between two semiconductors under one metal did beat that. These compounds, the ordered alloys and interface energies are unchecked. So these values are this method's, and aren't known to be a real contact's.", "properties": {}}, "notes": ["arsenic's chemical potential is against its layers as r²SCAN relaxed them, which lie much further apart than in grey arsenic", "every interface is clean and at 0 K; the search lets the outer 3 to 4 Å of each crystal mix, which for a reactive metal can take up most or all of the contact, as that may be only 11 Å thick", "the search is short and can miss the lowest arrangement, and the barriers have no image lowering or band bending", "the k-mesh is shifted to leave out the zone's centre, so states at a band's very edge aren't sampled; a negative barrier means that the Fermi level lies in the band, and its size is rough", "VASP supplied the band edges' small steps from the k-mesh to the true extrema, and the spin–orbit shift", "the two mixed elements' chemical potentials differ as the energies of formation of InAs and GaAs do, or as nearly as the contact allows", "InGaAs₂ is an ordered crystal, which stands for the alloy with equal parts"], "caution": "Some of these results are doubtful; see the notes after them.", "electron_barrier_eV": 0.04, "hole_barrier_eV": 0.48, "hse06_band_gap_eV": 0.52, "interface_energy_J_per_m2": 0.79, "interface_energy_with_no_reservoir_J_per_m2": 1.03, "values_are": "means over the cells", "cells_without_a_result": 0, "barrier_standard_error_eV": 0.1, "barrier_standard_error_is": "from the 0.14 eV by which such a contact's cells usually scatter", "chemical_potentials_against_the_elements_eV": {"In": -0.36, "Ga": -0.49, "As": -0.36, "Pd": -0.72}, "cells": [{"contact_face": "(110)", "contact_strains_percent": [-0.3, -2.1], "area_angstrom2": 103.5, "formula": "As48Ga24In60Pd48", "electron_barrier_eV": 0.05, "hole_barrier_eV": 0.47, "interface_energy_J_per_m2": 0.76, "rough_electron_barriers_at_the_semiconductors_upper_and_lower_faces_from_the_field_in_its_middle_eV": [0.1, -0.01], "k_mesh": [4, 2, 1], "largest_force_eV_per_angstrom": 0.054, "relaxation_settled": true, "thickest_mixed_layer_angstrom": 0.0, "contact_atoms": 78, "contact_atoms_over_3.6_angstrom_from_the_semiconductors": 52, "structure_from_the_learned_potential": {"lattice_angstrom": [[8.308, 0.0, 0.0], [0.0, 12.462, 0.0], [-4.167, -3.471, 38.481]], "species": ["Pd", "Pd", "In", "In", "In", "In", "Pd", "Pd", "In", "In", "Pd", "Pd", "Pd", "Pd", "Pd", "Pd", "Pd", "Pd", "In", "In", "In", "In", "Pd", "In", "In", "In", "Pd", "In", "In", "As", "As", "As", "As", "As", "As", "In", "Ga", "Ga", "Ga", "Ga", "Ga", "Ga", "As", "As", "As", "As", "As", "As", "In", "In", "In", "In", "In", "In", "As", "As", "As", "As", "As", "As", "Ga", "Ga", "Ga", "Ga", "Ga", "Ga", "As", "As", "As", "As", "As", "As", "In", "In", "In", "In", "In", "In", "As", "As", "As", "As", "As", "As", "Ga", "Ga", "Ga", "Ga", "Ga", "Ga", "As", "As", "As", "As", "As", "As", "In", "In", "In", "In", "In", "In", "As", "As", "As", "As", "As", "As", "Ga", "Ga", "Ga", "Ga", "Ga", "Ga", "As", "As", "As", "As", "As", "As", "In", "In", "In", "In", "In", "In", "In", "In", "Pd", "Pd", "Pd", "Pd", "In", "In", "In", "In", "Pd", "Pd", "Pd", "Pd", "Pd", "Pd", "Pd", "Pd", "Pd", "Pd", "In", "In", "Pd", "Pd", "In", "In", "In", "In", "Pd", "Pd", "In", "In", "Pd", "Pd", "Pd", "Pd", "Pd", "Pd", "In", "In", "Pd", "Pd", "Pd", "Pd", "In", "In", "Pd", "Pd", "Pd", "Pd", "Pd", "Pd", "In", "In"], "cartesian_positions_angstrom": [[4.15, 7.367, -14.979], [0.029, 7.371, -14.972], [6.256, 2.74, -14.4], [2.078, 2.734, -14.395], [6.235, 8.966, -14.623], [2.098, 9.012, -14.555], [8.311, 10.606, -14.037], [4.174, 10.625, -14.031], [4.165, 5.056, -13.535], [8.327, 5.073, -13.44], [6.259, 0.192, -13.156], [2.074, 0.163, -13.151], [6.239, 6.85, -12.878], [8.327, 2.109, -12.66], [4.164, 2.061, -12.67], [2.1, 6.884, -12.842], [6.274, 4.059, -12.027], [2.064, 4.073, -12.025], [8.301, 8.338, -12.071], [4.193, 8.298, -11.98], [8.353, 11.752, -11.556], [4.136, 11.822, -11.563], [2.113, 9.955, -12.004], [1.986, 1.747, -10.62], [6.342, 1.727, -10.63], [4.168, 3.991, -10.471], [6.224, 10.025, -12.106], [6.316, 6.182, -10.29], [2.017, 6.201, -10.281], [3.745, 10.429, -8.742], [0.385, 10.449, -8.749], [4.162, 1.884, -8.742], [8.313, 1.983, -8.778], [4.166, 6.292, -8.647], [8.32, 6.262, -8.621], [6.217, 10.244, -9.488], [0.026, -0.014, -7.306], [8.316, 4.082, -7.364], [8.346, 8.374, -7.3], [4.13, 12.353, -7.214], [4.162, 4.077, -7.285], [4.122, 8.405, -7.27], [6.248, -0.007, -5.93], [6.253, 4.138, -5.958], [6.24, 8.331, -5.953], [2.062, 12.478, -5.883], [2.07, 4.138, -5.956], [2.073, 8.308, -5.902], [6.231, 10.385, -4.323], [6.231, 2.077, -4.323], [6.231, 6.231, -4.323], [2.077, 10.385, -4.323], [2.077, 2.077, -4.323], [2.077, 6.231, -4.323], [0.0, 10.385, -2.726], [8.308, 2.077, -2.726], [8.308, 6.231, -2.726], [4.154, 10.385, -2.726], [4.154, 2.077, -2.726], [4.154, 6.231, -2.726], [0.0, 0.0, -1.363], [8.308, 4.154, -1.363], [8.308, 8.308, -1.363], [4.154, 12.462, -1.363], [4.154, 4.154, -1.363], [4.154, 8.308, -1.363], [6.231, 0.0, 0.0], [6.231, 4.154, 0.0], [6.231, 8.308, 0.0], [2.077, 12.462, 0.0], [2.077, 4.154, 0.0], [2.077, 8.308, 0.0], [6.231, 10.385, 1.597], [6.231, 2.077, 1.597], [6.231, 6.231, 1.597], [2.077, 10.385, 1.597], [2.077, 2.077, 1.597], [2.077, 6.231, 1.597], [0.0, 10.385, 3.195], [8.308, 2.077, 3.195], [8.308, 6.231, 3.195], [4.154, 10.385, 3.195], [4.154, 2.077, 3.195], [4.154, 6.231, 3.195], [0.0, 0.0, 4.557], [8.308, 4.154, 4.557], [8.308, 8.308, 4.557], [4.154, 12.462, 4.557], [4.154, 4.154, 4.557], [4.154, 8.308, 4.557], [6.232, 0.002, 5.937], [6.233, 4.147, 5.904], [6.234, 8.299, 5.938], [2.076, 12.465, 5.937], [2.076, 4.147, 5.904], [2.075, 8.299, 5.938], [6.234, 6.198, 7.518], [2.068, 6.198, 7.518], [6.232, 10.383, 7.529], [6.225, 2.098, 7.523], [2.07, 10.383, 7.529], [2.074, 2.098, 7.523], [4.152, 6.162, 9.104], [8.304, 2.134, 9.125], [4.152, 10.368, 9.13], [8.306, 6.148, 9.124], [4.15, 2.14, 9.124], [8.306, 10.378, 9.147], [4.153, 8.234, 10.433], [4.152, 0.037, 10.405], [-0.001, 8.235, 10.436], [8.306, 0.053, 10.435], [4.152, 4.166, 10.592], [8.305, 4.136, 10.615], [2.077, 8.134, 11.796], [6.23, 8.132, 11.796], [6.212, 0.144, 11.807], [2.093, 0.146, 11.807], [2.087, 4.171, 12.024], [6.215, 4.169, 12.025], [2.102, 10.382, 13.097], [6.209, 10.381, 13.098], [2.285, 2.088, 13.657], [6.019, 2.084, 13.659], [2.078, 6.218, 13.772], [6.227, 6.216, 13.772], [-0.001, 8.935, 14.893], [4.154, 8.927, 14.896], [8.305, 6.267, 15.442], [4.151, 6.263, 15.447], [2.072, 10.63, 15.684], [6.233, 10.629, 15.685], [8.307, -0.066, 16.001], [4.153, -0.077, 16.032], [-0.002, 3.608, 16.145], [4.152, 3.607, 16.158], [2.062, 1.742, 16.248], [6.242, 1.743, 16.251], [2.075, 7.96, 16.526], [6.231, 7.959, 16.528], [6.229, 5.187, 17.171], [2.073, 5.188, 17.172], [4.152, 9.915, 17.482], [-0.002, 9.927, 17.483], [6.231, 11.92, 18.064], [2.074, 11.92, 18.062], [-0.0, 7.01, 18.069], [4.15, 7.01, 18.071], [-0.002, 1.376, 18.393], [4.154, 1.389, 18.389], [6.233, 3.005, 18.783], [2.072, 3.002, 18.776], [6.231, 9.263, 19.022], [2.074, 9.264, 19.022], [8.306, 4.615, 19.329], [4.152, 4.613, 19.334], [-0.001, 11.506, 19.882], [4.153, 11.506, 19.869], [6.229, 6.638, 19.83], [2.076, 6.64, 19.838], [6.231, 0.807, 20.526], [2.074, 0.807, 20.522], [-0.0, 8.68, 20.632], [4.152, 8.679, 20.63], [-0.001, 2.398, 21.24], [4.154, 2.404, 21.236], [6.232, 4.216, 21.39], [2.074, 4.213, 21.372], [6.232, 10.554, 21.543], [2.077, 10.554, 21.543], [8.299, 6.139, 21.638], [4.16, 6.135, 21.642], [-0.002, 12.382, 22.485], [4.155, 12.38, 22.452], [6.228, 7.873, 22.504], [2.076, 7.87, 22.51], [6.214, 1.887, 23.169], [2.095, 1.891, 23.156], [-0.001, 9.572, 23.269], [4.152, 9.569, 23.272]]}, "structure_relaxed_in_r2scan": {"lattice_angstrom": [[8.308, 0.0, 0.0], [0.0, 12.462, 0.0], [-4.171, -3.628, 38.542]], "species": ["Pd", "Pd", "In", "In", "In", "In", "Pd", "Pd", "In", "In", "Pd", "Pd", "Pd", "Pd", "Pd", "Pd", "Pd", "Pd", "In", "In", "In", "In", "Pd", "In", "In", "In", "Pd", "In", "In", "As", "As", "As", "As", "As", "As", "In", "Ga", "Ga", "Ga", "Ga", "Ga", "Ga", "As", "As", "As", "As", "As", "As", "In", "In", "In", "In", "In", "In", "As", "As", "As", "As", "As", "As", "Ga", "Ga", "Ga", "Ga", "Ga", "Ga", "As", "As", "As", "As", "As", "As", "In", "In", "In", "In", "In", "In", "As", "As", "As", "As", "As", "As", "Ga", "Ga", "Ga", "Ga", "Ga", "Ga", "As", "As", "As", "As", "As", "As", "In", "In", "In", "In", "In", "In", "As", "As", "As", "As", "As", "As", "Ga", "Ga", "Ga", "Ga", "Ga", "Ga", "As", "As", "As", "As", "As", "As", "In", "In", "In", "In", "In", "In", "In", "In", "Pd", "Pd", "Pd", "Pd", "In", "In", "In", "In", "Pd", "Pd", "Pd", "Pd", "Pd", "Pd", "Pd", "Pd", "Pd", "Pd", "In", "In", "Pd", "Pd", "In", "In", "In", "In", "Pd", "Pd", "In", "In", "Pd", "Pd", "Pd", "Pd", "Pd", "Pd", "In", "In", "Pd", "Pd", "Pd", "Pd", "In", "In", "Pd", "Pd", "Pd", "Pd", "Pd", "Pd", "In", "In"], "cartesian_positions_angstrom": [[4.156, 7.491, -15.027], [0.026, 7.475, -15.004], [6.268, 2.862, -14.479], [2.069, 2.848, -14.476], [6.243, 9.087, -14.663], [2.094, 9.128, -14.598], [8.316, 10.723, -14.102], [4.174, 10.735, -14.101], [4.167, 5.166, -13.569], [8.325, 5.172, -13.45], [6.258, 0.319, -13.247], [2.083, 0.283, -13.246], [6.229, 6.963, -12.91], [8.323, 2.211, -12.737], [4.167, 2.185, -12.808], [2.113, 7.001, -12.88], [6.284, 4.122, -12.078], [2.058, 4.135, -12.088], [8.309, 8.454, -12.138], [4.189, 8.435, -12.053], [8.357, 11.89, -11.625], [4.142, 11.967, -11.64], [2.114, 10.112, -12.072], [1.915, 1.861, -10.64], [6.404, 1.846, -10.629], [4.166, 4.008, -10.55], [6.231, 10.172, -12.164], [6.337, 6.197, -10.336], [2.005, 6.214, -10.331], [3.743, 10.409, -8.748], [0.387, 10.431, -8.748], [4.149, 1.893, -8.782], [8.317, 1.993, -8.725], [4.167, 6.288, -8.672], [8.323, 6.265, -8.629], [6.22, 10.347, -9.545], [0.023, -0.042, -7.295], [8.314, 4.097, -7.356], [8.341, 8.39, -7.309], [4.126, 12.343, -7.233], [4.157, 4.084, -7.311], [4.125, 8.415, -7.27], [6.239, -0.008, -5.93], [6.246, 4.141, -5.954], [6.24, 8.323, -5.949], [2.063, 12.476, -5.883], [2.07, 4.143, -5.952], [2.07, 8.302, -5.9], [6.231, 10.385, -4.323], [6.231, 2.077, -4.323], [6.231, 6.231, -4.323], [2.077, 10.385, -4.323], [2.077, 2.077, -4.323], [2.077, 6.231, -4.323], [0.0, 10.385, -2.726], [8.308, 2.077, -2.726], [8.308, 6.231, -2.726], [4.154, 10.385, -2.726], [4.154, 2.077, -2.726], [4.154, 6.231, -2.726], [0.0, 0.0, -1.363], [8.308, 4.154, -1.363], [8.308, 8.308, -1.363], [4.154, 12.462, -1.363], [4.154, 4.154, -1.363], [4.154, 8.308, -1.363], [6.231, 0.0, 0.0], [6.231, 4.154, 0.0], [6.231, 8.308, 0.0], [2.077, 12.462, 0.0], [2.077, 4.154, 0.0], [2.077, 8.308, 0.0], [6.231, 10.385, 1.597], [6.231, 2.077, 1.597], [6.231, 6.231, 1.597], [2.077, 10.385, 1.597], [2.077, 2.077, 1.597], [2.077, 6.231, 1.597], [0.0, 10.385, 3.195], [8.308, 2.077, 3.195], [8.308, 6.231, 3.195], [4.154, 10.385, 3.195], [4.154, 2.077, 3.195], [4.154, 6.231, 3.195], [0.0, 0.0, 4.557], [8.308, 4.154, 4.557], [8.308, 8.308, 4.557], [4.154, 12.462, 4.557], [4.154, 4.154, 4.557], [4.154, 8.308, 4.557], [6.231, 0.007, 5.934], [6.231, 4.156, 5.899], [6.231, 8.302, 5.937], [2.077, 12.469, 5.934], [2.077, 4.156, 5.899], [2.077, 8.302, 5.938], [6.23, 6.203, 7.525], [2.078, 6.202, 7.526], [6.231, 10.389, 7.534], [6.232, 2.107, 7.519], [2.077, 10.388, 7.535], [2.077, 2.106, 7.52], [4.155, 6.165, 9.12], [8.308, 2.16, 9.116], [4.155, 10.383, 9.141], [8.307, 6.164, 9.118], [4.155, 2.158, 9.116], [8.308, 10.382, 9.142], [4.155, 8.245, 10.448], [4.155, 0.067, 10.408], [-0.0, 8.242, 10.45], [8.308, 0.067, 10.408], [4.155, 4.163, 10.621], [8.308, 4.166, 10.624], [2.079, 8.128, 11.802], [6.23, 8.127, 11.804], [6.23, 0.165, 11.786], [2.079, 0.166, 11.784], [2.08, 4.197, 12.031], [6.229, 4.196, 12.034], [2.066, 10.395, 13.08], [6.235, 10.394, 13.084], [2.055, 2.092, 13.688], [6.252, 2.09, 13.692], [2.071, 6.23, 13.823], [6.233, 6.229, 13.827], [-0.002, 8.929, 14.937], [4.153, 8.93, 14.933], [8.308, 6.258, 15.49], [4.151, 6.257, 15.487], [2.076, 10.61, 15.655], [6.229, 10.616, 15.66], [8.308, -0.081, 16.059], [4.152, -0.075, 16.055], [-0.001, 3.623, 16.199], [4.153, 3.62, 16.198], [2.076, 1.768, 16.282], [6.232, 1.765, 16.288], [2.079, 7.968, 16.579], [6.227, 7.968, 16.581], [6.229, 5.194, 17.27], [2.077, 5.196, 17.274], [4.154, 9.92, 17.522], [-0.004, 9.912, 17.527], [6.234, 11.896, 18.058], [2.073, 11.898, 18.044], [0.0, 7.004, 18.103], [4.152, 7.004, 18.104], [-0.004, 1.383, 18.415], [4.157, 1.38, 18.414], [6.23, 2.99, 18.823], [2.076, 2.984, 18.812], [6.227, 9.249, 19.048], [2.077, 9.255, 19.044], [8.307, 4.594, 19.367], [4.153, 4.596, 19.366], [0.002, 11.487, 19.89], [4.15, 11.483, 19.872], [6.229, 6.626, 19.858], [2.078, 6.624, 19.857], [6.232, 0.78, 20.517], [2.075, 0.775, 20.504], [0.001, 8.659, 20.638], [4.148, 8.659, 20.651], [-0.0, 2.364, 21.251], [4.153, 2.372, 21.245], [6.231, 4.192, 21.425], [2.074, 4.188, 21.399], [6.23, 10.513, 21.539], [2.074, 10.51, 21.548], [8.302, 6.11, 21.654], [4.157, 6.104, 21.659], [-0.003, 12.335, 22.488], [4.153, 12.333, 22.442], [6.23, 7.834, 22.516], [2.073, 7.825, 22.523], [6.21, 1.838, 23.181], [2.094, 1.843, 23.16], [0.0, 9.537, 23.26], [4.151, 9.538, 23.278]]}}, {"contact_face": "(010)", "contact_strains_percent": [3.8, 3.8], "area_angstrom2": 103.5, "formula": "As48Ga24In63Pd48", "electron_barrier_eV": 0.03, "hole_barrier_eV": 0.49, "interface_energy_J_per_m2": 0.81, "rough_electron_barriers_at_the_semiconductors_upper_and_lower_faces_from_the_field_in_its_middle_eV": [0.1, -0.04], "depth_of_the_deepest_atom_whose_bonding_differs_from_the_bulks_angstrom": 5.9, "k_mesh": [4, 2, 1], "largest_force_eV_per_angstrom": 0.059, "relaxation_settled": true, "thickest_mixed_layer_angstrom": 3.0, "contact_atoms": 80, "contact_atoms_over_3.6_angstrom_from_the_semiconductors": 52, "structure_from_the_learned_potential": {"lattice_angstrom": [[4.154, 4.154, 0.0], [-12.462, 12.462, 0.0], [3.997, -3.901, 39.675]], "species": ["Pd", "Pd", "Pd", "Pd", "Pd", "Pd", "Pd", "Pd", "In", "In", "In", "In", "Pd", "Pd", "In", "In", "In", "In", "Pd", "Pd", "Pd", "Pd", "Pd", "In", "In", "In", "In", "In", "In", "In", "As", "As", "As", "As", "As", "As", "Ga", "Ga", "Ga", "Ga", "Ga", "Ga", "Pd", "As", "As", "As", "As", "As", "As", "In", "In", "In", "In", "In", "In", "As", "As", "As", "As", "As", "As", "Ga", "Ga", "Ga", "Ga", "Ga", "Ga", "As", "As", "As", "As", "As", "As", "In", "In", "In", "In", "In", "In", "As", "As", "As", "As", "As", "As", "Ga", "Ga", "Ga", "Ga", "Ga", "Ga", "As", "As", "As", "As", "As", "As", "In", "In", "In", "In", "In", "In", "As", "As", "As", "As", "As", "As", "Ga", "Ga", "Ga", "Ga", "Ga", "Ga", "As", "As", "As", "As", "As", "As", "In", "In", "In", "In", "In", "In", "In", "In", "In", "In", "Pd", "Pd", "Pd", "Pd", "Pd", "In", "Pd", "In", "Pd", "In", "Pd", "In", "Pd", "Pd", "Pd", "Pd", "In", "In", "In", "In", "Pd", "Pd", "Pd", "Pd", "Pd", "Pd", "Pd", "Pd", "In", "In", "In", "In", "Pd", "Pd", "Pd", "Pd", "In", "In", "In", "In", "Pd", "Pd", "Pd", "Pd", "Pd", "Pd", "Pd", "Pd", "In", "In", "In", "In"], "cartesian_positions_angstrom": [[-7.003, 6.952, -15.052], [-1.887, 5.785, -14.947], [-3.905, 3.787, -14.934], [-5.012, 8.982, -14.992], [-10.052, 10.097, -14.994], [-0.601, 0.668, -14.872], [-8.018, 12.092, -14.902], [1.402, 2.711, -14.847], [-10.62, 12.576, -13.805], [-7.582, 9.479, -13.848], [-4.436, 6.423, -13.989], [-0.847, 3.516, -13.65], [1.405, 5.643, -13.298], [-1.626, 9.285, -12.043], [-4.082, 10.231, -12.815], [-6.794, 12.99, -12.724], [-0.882, 6.814, -12.67], [2.678, 3.395, -12.544], [-2.863, 4.757, -12.33], [-5.915, 8.087, -12.227], [-8.94, 11.24, -12.213], [0.146, 1.428, -12.006], [-8.644, 8.392, -11.409], [-3.496, 7.503, -11.212], [-2.248, 2.345, -10.844], [-9.816, 13.459, -10.823], [-6.387, 10.381, -10.652], [-6.465, 6.685, -10.02], [-10.239, 10.329, -10.068], [-1.99, 5.208, -9.848], [0.228, 1.66, -9.424], [-4.418, 10.421, -8.619], [0.121, 6.369, -8.688], [-8.135, 10.307, -8.567], [-4.193, 6.388, -8.613], [-8.334, 14.309, -8.776], [-8.336, 8.273, -7.212], [-8.286, 12.391, -7.244], [-4.223, 4.27, -7.284], [-4.183, 8.408, -7.213], [0.023, -0.089, -7.607], [0.2, 4.377, -7.268], [-1.506, 2.993, -8.269], [-6.242, 12.47, -5.871], [-10.442, 12.453, -6.006], [-2.101, 8.322, -5.903], [-6.251, 8.293, -5.877], [2.221, 4.154, -5.983], [-2.083, 4.138, -5.962], [-6.231, 10.385, -4.323], [-10.385, 10.385, -4.323], [-2.077, 6.231, -4.323], [-6.231, 6.231, -4.323], [2.077, 2.077, -4.323], [-2.077, 2.077, -4.323], [-4.154, 10.385, -2.726], [-8.308, 10.385, -2.726], [0.0, 6.231, -2.726], [-4.154, 6.231, -2.726], [-8.308, 14.54, -2.726], [0.0, 2.077, -2.726], [-8.308, 8.308, -1.363], [-8.308, 12.462, -1.363], [-4.154, 4.154, -1.363], [-4.154, 8.308, -1.363], [0.0, 0.0, -1.363], [0.0, 4.154, -1.363], [-6.231, 12.462, 0.0], [-10.385, 12.462, 0.0], [-2.077, 8.308, 0.0], [-6.231, 8.308, 0.0], [2.077, 4.154, 0.0], [-2.077, 4.154, 0.0], [-6.231, 10.385, 1.597], [-10.385, 10.385, 1.597], [-2.077, 6.231, 1.597], [-6.231, 6.231, 1.597], [2.077, 2.077, 1.597], [-2.077, 2.077, 1.597], [-4.154, 10.385, 3.195], [-8.308, 10.385, 3.195], [0.0, 6.231, 3.195], [-4.154, 6.231, 3.195], [-8.308, 14.54, 3.195], [0.0, 2.077, 3.195], [-8.308, 8.308, 4.557], [-8.308, 12.462, 4.557], [-4.154, 4.154, 4.557], [-4.154, 8.308, 4.557], [0.0, 0.0, 4.557], [0.0, 4.154, 4.557], [-6.235, 12.469, 5.917], [-10.382, 12.452, 5.934], [-2.073, 8.293, 5.918], [-6.234, 8.302, 5.928], [2.076, 4.159, 5.926], [-2.076, 4.142, 5.93], [-6.222, 10.398, 7.504], [-2.099, 10.364, 7.511], [-10.365, 14.542, 7.516], [-6.274, 14.526, 7.539], [-2.032, 6.222, 7.523], [2.048, 6.226, 7.547], [-4.146, 6.231, 9.066], [0.013, 2.059, 9.097], [-8.309, 10.37, 9.088], [-4.168, 10.364, 9.133], [-8.329, 14.563, 9.181], [-0.002, 6.208, 9.194], [-8.402, 12.42, 10.456], [-8.223, 8.318, 10.459], [-4.13, 4.212, 10.472], [-4.197, 8.249, 10.475], [-0.007, 0.069, 10.549], [0.038, 4.059, 10.524], [-6.233, 12.439, 11.699], [-2.103, 8.339, 11.798], [-2.074, 4.057, 11.864], [-10.397, 12.524, 11.967], [2.087, 4.201, 11.954], [-6.223, 8.132, 11.962], [-6.777, 14.409, 13.281], [-5.678, 10.412, 13.19], [-1.556, 6.224, 13.23], [1.375, 6.278, 13.598], [-10.035, 14.676, 13.688], [-2.431, 10.091, 13.749], [-0.216, 2.16, 15.208], [-3.659, 5.49, 15.118], [-6.898, 8.723, 15.287], [-10.01, 11.982, 15.48], [-8.028, 14.144, 15.575], [-4.488, 10.742, 15.497], [1.836, 4.349, 15.614], [-1.486, 7.735, 15.517], [-2.694, 3.146, 16.287], [-6.828, 11.788, 16.396], [-5.916, 6.349, 16.434], [-0.628, 5.314, 16.416], [-9.069, 9.61, 16.577], [-3.892, 8.364, 16.678], [-12.194, 12.6, 17.037], [-10.122, 14.663, 17.223], [-2.867, 6.142, 17.735], [-6.05, 9.529, 17.791], [-0.071, 3.136, 17.82], [-8.957, 12.348, 17.94], [-0.731, 8.395, 18.101], [2.2, 5.345, 18.246], [-3.84, 11.57, 18.152], [-6.911, 14.586, 18.309], [-0.315, 5.833, 19.195], [-3.263, 9.018, 19.257], [-6.387, 12.035, 19.28], [-9.175, 15.551, 19.55], [-2.392, 3.776, 19.304], [-5.361, 6.922, 19.23], [-8.46, 9.948, 19.428], [-11.282, 13.403, 19.547], [0.379, 3.39, 20.486], [-2.82, 6.411, 20.447], [-5.867, 9.446, 20.485], [-8.904, 12.557, 20.644], [2.305, 5.341, 20.979], [-0.833, 8.332, 20.84], [-3.95, 11.441, 20.883], [-6.932, 14.481, 21.031], [-2.603, 3.542, 21.999], [-5.761, 6.517, 21.936], [-8.759, 9.602, 22.126], [-11.991, 12.679, 22.059], [-0.495, 5.612, 22.027], [-3.634, 8.642, 22.039], [-6.674, 11.669, 22.091], [-9.905, 14.775, 22.067], [-0.264, 2.639, 23.042], [-3.435, 5.834, 23.109], [-6.408, 8.855, 23.171], [-9.646, 11.899, 23.278], [1.656, 4.57, 23.729], [-1.452, 7.738, 23.673], [-4.481, 10.804, 23.744], [-7.635, 13.894, 23.687]]}, "structure_relaxed_in_r2scan": {"lattice_angstrom": [[4.154, 4.154, 0.0], [-12.462, 12.462, 0.0], [3.983, -3.889, 39.68]], "species": ["Pd", "Pd", "Pd", "Pd", "Pd", "Pd", "Pd", "Pd", "In", "In", "In", "In", "Pd", "Pd", "In", "In", "In", "In", "Pd", "Pd", "Pd", "Pd", "Pd", "In", "In", "In", "In", "In", "In", "In", "As", "As", "As", "As", "As", "As", "Ga", "Ga", "Ga", "Ga", "Ga", "Ga", "Pd", "As", "As", "As", "As", "As", "As", "In", "In", "In", "In", "In", "In", "As", "As", "As", "As", "As", "As", "Ga", "Ga", "Ga", "Ga", "Ga", "Ga", "As", "As", "As", "As", "As", "As", "In", "In", "In", "In", "In", "In", "As", "As", "As", "As", "As", "As", "Ga", "Ga", "Ga", "Ga", "Ga", "Ga", "As", "As", "As", "As", "As", "As", "In", "In", "In", "In", "In", "In", "As", "As", "As", "As", "As", "As", "Ga", "Ga", "Ga", "Ga", "Ga", "Ga", "As", "As", "As", "As", "As", "As", "In", "In", "In", "In", "In", "In", "In", "In", "In", "In", "Pd", "Pd", "Pd", "Pd", "Pd", "In", "Pd", "In", "Pd", "In", "Pd", "In", "Pd", "Pd", "Pd", "Pd", "In", "In", "In", "In", "Pd", "Pd", "Pd", "Pd", "Pd", "Pd", "Pd", "Pd", "In", "In", "In", "In", "Pd", "Pd", "Pd", "Pd", "In", "In", "In", "In", "Pd", "Pd", "Pd", "Pd", "Pd", "Pd", "Pd", "Pd", "In", "In", "In", "In"], "cartesian_positions_angstrom": [[-7.014, 6.952, -15.06], [-1.932, 5.78, -14.959], [-3.946, 3.764, -14.965], [-5.019, 8.957, -15.008], [-10.061, 10.087, -15.042], [-0.62, 0.656, -14.875], [-8.018, 12.089, -14.934], [1.396, 2.681, -14.835], [-10.654, 12.56, -13.828], [-7.61, 9.48, -13.868], [-4.477, 6.357, -14.001], [-0.846, 3.53, -13.654], [1.397, 5.688, -13.319], [-1.602, 9.244, -11.977], [-4.06, 10.199, -12.832], [-6.825, 13.014, -12.739], [-0.906, 6.787, -12.691], [2.638, 3.434, -12.524], [-2.868, 4.75, -12.341], [-5.952, 8.049, -12.274], [-8.961, 11.251, -12.255], [0.168, 1.432, -12.019], [-8.678, 8.361, -11.444], [-3.53, 7.457, -11.229], [-2.214, 2.289, -10.815], [-9.811, 13.48, -10.826], [-6.378, 10.35, -10.649], [-6.47, 6.688, -9.996], [-10.243, 10.304, -10.105], [-1.972, 5.169, -9.854], [0.29, 1.722, -9.35], [-4.43, 10.413, -8.599], [0.111, 6.365, -8.695], [-8.15, 10.301, -8.569], [-4.184, 6.38, -8.6], [-8.327, 14.324, -8.766], [-8.34, 8.274, -7.21], [-8.296, 12.389, -7.249], [-4.234, 4.258, -7.268], [-4.18, 8.4, -7.202], [0.025, -0.07, -7.622], [0.222, 4.362, -7.282], [-1.506, 2.98, -8.231], [-6.248, 12.471, -5.874], [-10.448, 12.449, -6.004], [-2.108, 8.323, -5.89], [-6.261, 8.296, -5.877], [2.238, 4.143, -5.97], [-2.098, 4.14, -5.962], [-6.231, 10.385, -4.323], [-10.385, 10.385, -4.323], [-2.077, 6.231, -4.323], [-6.231, 6.231, -4.323], [2.077, 2.077, -4.323], [-2.077, 2.077, -4.323], [-4.154, 10.385, -2.726], [-8.308, 10.385, -2.726], [0.0, 6.231, -2.726], [-4.154, 6.231, -2.726], [-8.308, 14.54, -2.726], [0.0, 2.077, -2.726], [-8.308, 8.308, -1.363], [-8.308, 12.462, -1.363], [-4.154, 4.154, -1.363], [-4.154, 8.308, -1.363], [0.0, 0.0, -1.363], [0.0, 4.154, -1.363], [-6.231, 12.462, 0.0], [-10.385, 12.462, 0.0], [-2.077, 8.308, 0.0], [-6.231, 8.308, 0.0], [2.077, 4.154, 0.0], [-2.077, 4.154, 0.0], [-6.231, 10.385, 1.597], [-10.385, 10.385, 1.597], [-2.077, 6.231, 1.597], [-6.231, 6.231, 1.597], [2.077, 2.077, 1.597], [-2.077, 2.077, 1.597], [-4.154, 10.385, 3.195], [-8.308, 10.385, 3.195], [0.0, 6.231, 3.195], [-4.154, 6.231, 3.195], [-8.308, 14.54, 3.195], [0.0, 2.077, 3.195], [-8.308, 8.308, 4.557], [-8.308, 12.462, 4.557], [-4.154, 4.154, 4.557], [-4.154, 8.308, 4.557], [0.0, 0.0, 4.557], [0.0, 4.154, 4.557], [-6.235, 12.471, 5.907], [-10.383, 12.459, 5.921], [-2.074, 8.295, 5.911], [-6.235, 8.3, 5.918], [2.075, 4.166, 5.919], [-2.078, 4.144, 5.923], [-6.225, 10.395, 7.493], [-2.107, 10.366, 7.508], [-10.375, 14.546, 7.508], [-6.281, 14.531, 7.526], [-2.039, 6.224, 7.52], [2.032, 6.231, 7.547], [-4.157, 6.236, 9.058], [-0.0, 2.079, 9.081], [-8.317, 10.371, 9.071], [-4.178, 10.366, 9.126], [-8.337, 14.563, 9.162], [-0.017, 6.217, 9.202], [-8.402, 12.418, 10.439], [-8.25, 8.327, 10.447], [-4.144, 4.227, 10.482], [-4.209, 8.255, 10.464], [-0.02, 0.072, 10.511], [0.012, 4.069, 10.535], [-6.251, 12.449, 11.695], [-2.126, 8.369, 11.784], [-2.101, 4.068, 11.873], [-10.418, 12.55, 11.905], [2.084, 4.215, 11.911], [-6.242, 8.13, 11.924], [-6.823, 14.457, 13.237], [-5.63, 10.392, 13.142], [-1.542, 6.255, 13.205], [1.363, 6.25, 13.587], [-10.089, 14.684, 13.645], [-2.424, 10.128, 13.744], [-0.207, 2.181, 15.212], [-3.664, 5.476, 15.119], [-6.908, 8.753, 15.335], [-9.99, 11.981, 15.47], [-8.05, 14.147, 15.555], [-4.514, 10.709, 15.503], [1.831, 4.364, 15.659], [-1.564, 7.731, 15.541], [-2.674, 3.144, 16.308], [-6.839, 11.815, 16.417], [-5.938, 6.319, 16.45], [-0.625, 5.335, 16.379], [-9.083, 9.631, 16.608], [-3.949, 8.332, 16.751], [-12.184, 12.604, 17.045], [-10.136, 14.662, 17.218], [-2.84, 6.107, 17.744], [-6.068, 9.604, 17.83], [-0.065, 3.196, 17.854], [-8.959, 12.361, 17.968], [-0.711, 8.4, 18.098], [2.23, 5.36, 18.255], [-3.829, 11.611, 18.168], [-6.912, 14.619, 18.331], [-0.302, 5.855, 19.179], [-3.202, 9.104, 19.232], [-6.388, 12.079, 19.301], [-9.189, 15.548, 19.545], [-2.397, 3.758, 19.316], [-5.308, 6.991, 19.18], [-8.463, 9.966, 19.451], [-11.28, 13.426, 19.553], [0.384, 3.41, 20.515], [-2.8, 6.433, 20.444], [-5.861, 9.467, 20.501], [-8.92, 12.559, 20.67], [2.298, 5.358, 20.964], [-0.802, 8.342, 20.838], [-3.966, 11.475, 20.899], [-6.943, 14.48, 21.036], [-2.582, 3.56, 22.009], [-5.774, 6.517, 21.877], [-8.778, 9.616, 22.144], [-12.023, 12.656, 22.038], [-0.493, 5.641, 22.018], [-3.632, 8.655, 21.992], [-6.708, 11.651, 22.096], [-9.915, 14.758, 22.069], [-0.273, 2.598, 23.035], [-3.483, 5.833, 23.083], [-6.428, 8.817, 23.154], [-9.703, 11.877, 23.293], [1.617, 4.581, 23.731], [-1.463, 7.737, 23.672], [-4.514, 10.814, 23.74], [-7.667, 13.869, 23.696]]}}], "notes_on_the_results": {"notes": ["at electron barriers under 0.17 eV the Fermi level is inside r²SCAN's own conduction band, whose electrons may hold the barrier up", "in 1 of its 2 cells the two crystals have mixed, so the interface isn't abrupt: the barrier there is that of the mixed layer found, and not of the contact's own crystal and face, and the interface energy includes the heat of that reaction, as far as this thin cell and short search let it go", "the search could add or remove atoms at the chemical potentials given, as if from a reservoir, and the interface energy includes what that gained; had the two crystals been their only source, with pure elements left over or the alloy's proportions shifted, the same cells would give 1.03 J/m², or less if those elements reacted in turn", "along (001) this ordered alloy is a stack of pure planes, and the search tried only three of each face's four endings, so which parent compound's layer meets the contact, and a surplus of up to a plane, may come from that limit or from only a slight preference", "the calculated gap is 0.2 to 0.4 eV narrower than the measured one"]}, "run_times": ["structure search with the learned potential PET-MAD, 2 runs (180 to 183 atoms): 584 to 1,256 s each on 16 vCPUs (AMD EPYC, Intel Xeon).", "r²SCAN relaxation in our DFT code, 2 runs (180 to 183 atoms): 248 to 654 s each on 60 vCPUs (AMD EPYC).", "r²SCAN single point in our DFT code (180 atoms): 309 s on 60 vCPUs (AMD EPYC).", "r²SCAN single point in our DFT code (183 atoms): 146 s on 60 vCPUs (AMD EPYC)."]}